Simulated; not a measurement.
{"formula": "AsHSe2", "space_group": "P-1", "property": "orbital make-up of the electronic states", "method": {"name": "r²SCAN+rVV10, with Löwdin's projections of the states", "program": "our DFT code", "known_error": "In our tests on 61 crystals, our DFT code and VASP agreed within 0.05 eV on a centre and 1 point on a share nine times in ten, but another choice of orbitals often changes a share by 10 to 60% of itself, and typically moves a centre by 0.1 eV, or by 0.3 for an early metal's d and 0.7 for a metal's p."}, "notes": ["Our DFT code projects the states on free atoms' orbitals, made orthogonal by Löwdin's method, and our own script averages over energy, so counts and shares are approximate.", "A shell's centre is the mean energy of the middle 80% of its filled states, over all its element's atoms, and its marks are the means around their 10% and 90% points. Its count includes its share of the bonds, so a formally empty shell has one too.", "Energies are from the valence-band top, and states are counted down to −12 eV, or −17 for As 4s, As 4p and Se 4p. A shell may have gaps between its marks, so its centre is a mean and needn't be a level. Weight in a distant band can pull a mark far out, and the centre too.", "The shares of the highest filled and the lowest empty state are means over any states that are degenerate with them. Those within 0.3 eV can differ, since a flatter band nearby can outweigh that state.", "The rest of the states lies in shells that aren't named, such as most elements' outer s, or in no orbital, as between the atoms.", "These states are calculated without spin–orbit coupling, which would split Se 4p."], "caution": "The crystal's structure or ground state is in some doubt; see the notes after the results.", "values": {"filled_shells": {"As 4s": {"electrons_per_atom": 1.8, "centre_eV": -11.0, "lower_mark_eV": -15.3, "upper_mark_eV": -3.7}, "As 4p": {"electrons_per_atom": 2.8, "centre_eV": null, "lower_mark_eV": null, "upper_mark_eV": -2.1}, "H 1s": {"electrons_per_atom": 0.6, "centre_eV": -5.48, "lower_mark_eV": -7.8, "upper_mark_eV": -3.7}, "Se 4p": {"electrons_per_atom": 4.3, "centre_eV": -3.23, "lower_mark_eV": -6.7, "upper_mark_eV": -1.1}}, "shares_within_0.3_eV_of_the_valence_band_top_percent": {"Se 4p": 68, "As 4s": 18, "As 4p": 11, "the rest": 3}, "shares_within_0.3_eV_of_the_conduction_band_bottom_percent": {"As 4p": 57, "Se 4p": 24, "As 4s": 3, "the rest": 16}, "shares_of_the_highest_filled_state_percent": {"Se 4p": 68, "As 4s": 22, "As 4p": 6, "the rest": 4}, "shares_of_the_lowest_empty_state_percent": {"As 4p": 63, "Se 4p": 19, "As 4s": 1, "the rest": 18}}, "structure": {"cell": {"a": 3.721, "b": 4.066, "c": 11.758, "alpha": 93.45, "beta": 93.8, "gamma": 90.35}, "sites": [["As", "2i", 0.2306, 0.3542, 0.3273], ["H", "2i", 0.0722, 0.8775, 0.8885], ["Se", "2i", 0.2291, 0.3618, 0.1237], ["Se", "2i", 0.2748, 0.2566, 0.6276]], "relaxed_in": "r²SCAN+rVV10", "starting_structure": "a calculated one from the Alexandria database"}, "ground_state": {"method": "r²SCAN+rVV10", "program": "our DFT code", "energy_above_hull_meV_per_atom": 41, "magnetic_order": "none"}, "notes_on_the_results": {"notes": ["Part of As 4p lies far down, among the s bands, which pull its lower mark down to −11.2 eV, and can pull its centre too, which comes out at −4.60 eV, so neither is given as a value.", "The remaining notes are on the crystal's structure and ground state.", "In r²SCAN+rVV10, a gap as narrow as this crystal's is often half the real one, or less."]}, "run_times": {"this_property": ["Our DFT code, r²SCAN+rVV10 single point with density of states (8 atoms, 168 k-points, 1,050-point k-mesh for the density of states): 34 s on 16 vCPUs (Intel Xeon)."]}}